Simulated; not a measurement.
{"formula": "AgIn5S8", "space_group": "F-43m", "property": "electric field gradients and quadrupole couplings", "method": {"name": "r²SCAN", "program": "dft", "known_error": "In our tests on 74 crystals, 83 quadrupole couplings of various elements lay typically 10% from the measured ones, and within 25% four times in five, though small ones can be far off."}, "notes": ["The gradients are for atoms at rest. Vzz is the tensor's principal value of largest size. A coupling is the size of eQVzz/h, for the isotope's tabulated quadrupole moment Q (Stone, IAEA, INDC(NDS)-0833, 2021). A site's number counts its element's sites in the structure's order.", "Spin–orbit coupling is left out, which can move the gradients at and beside In. In our tests it moved some heavy elements' by next to nothing, and Bi's in Bi₂Se₃ by over half.", "The remaining notes are on the crystal's structure and ground state.", "r²SCAN puts Cu's and Ag's filled d levels too high, so such a compound's gap is typically 0.6 to 1.1 eV too narrow, and can close."], "caution": "Some of these results are doubtful; see the notes after them.", "structure": {"cell": {"a": 10.882}, "sites": [["Ag", "4a", 0, 0, 0], ["In", "4c", 0.25, 0.25, 0.25], ["In", "16e", 0.6309, 0.6309, 0.6309], ["S", "16e", 0.3839, 0.3839, 0.3839], ["S", "16e", 0.8676, 0.8676, 0.8676]], "relaxed_in": "r²SCAN", "starting_structure": "a calculated one from the Materials Project"}, "values": {"sites": {"Ag": {"Vzz_1e21_V_per_m2": 0.0}, "In1": {"Vzz_1e21_V_per_m2": 0.0}, "In2": {"Vzz_1e21_V_per_m2": 0.27, "asymmetry": 0.0, "Vzz_axis": "along ⟨111⟩", "isotope": "115In", "quadrupole_coupling_size_MHz": 5.12, "highest_NQR_line_MHz": 0.854}, "S1": {"Vzz_1e21_V_per_m2": 8.05, "asymmetry": 0.0, "isotope": "33S", "quadrupole_coupling_size_MHz": 13.5, "highest_NQR_line_MHz": 6.76}, "S2": {"Vzz_1e21_V_per_m2": -0.66, "asymmetry": 0.0, "isotope": "33S", "quadrupole_coupling_size_MHz": 1.1, "highest_NQR_line_MHz": 0.55}}}, "ground_state": {"method": "r²SCAN", "program": "dft", "energy_above_hull_meV_per_atom": 0, "magnetic_order": "none"}, "notes_on_the_results": {"notes": ["By Löwdin's projections, In2's p orbital along the axis of Vzz holds 0.51 electrons, and the two across it 0.51 each on average. These counts move charge from anions to cations, so they compare only between sites with like neighbours, and to about 0.03 electron. In our tests an imbalance of under 0.2 electron followed the gradient poorly.", "The remaining notes are on the crystal's structure and ground state.", "Learned potentials relaxed some other structures of this formula and put them higher, and DFT didn't calculate them, so one may still be lower."]}, "run_times": {"this_property": ["r²SCAN single point with electric field gradients (14 atoms, 5×5×5 k-mesh): 9 s on 4 vCPUs (AMD EPYC).", "r²SCAN single point (14 atoms, 5×5×5 k-mesh): 12 s on 4 vCPUs (AMD EPYC).", "Together these used 84 vCPU-seconds."]}}